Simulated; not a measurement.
{"film": "amorphous ZnSnO₃", "guest": "Tl", "charge": "+1", "method": "Plane-wave PAW DFT in our DFT code, at Γ, in fixed periodic cells with one added atom of the guest. Many starts were proposed by a learned potential, and r²SCAN found every structure here, with a cutoff of 330 eV, coarse grids and a held total spin. Energies are single points at those structures, with a free spin and the program's search for lower electronic states, in r²SCAN, r²SCAN+rVV10 and PBEsol at 570 eV, and in HSE06 and DD-PBE0 at 510 eV. (The cutoffs are smooth, and the program's warnings quote their upper ends, 10% higher.) Another method may prefer another site, spin or path than r²SCAN's. DD-PBE0 is PBE0 with 1/ε∞ of exact exchange, here 0.24. A full shell with a wide gap was tested for a magnetic state only in r²SCAN. There is no spin–orbit coupling, and no thermal or zero-point term. A cell's highest filled and lowest empty Kohn–Sham levels are given where they lie at the guest, shifted for its images, which can put them outside the gap.", "cells": "The film is modelled by 6 periodic cells, with no surface, which were chosen from 8 for a low energy and a wide gap. First the learned potential PET-MAD-S 1.6 quenched them from the melt at a median rate of about 60 K/ps, with springs to keep hot anions from pairing. r²SCAN, in an earlier build of our DFT code, then aged each by keeping whichever of over 100 local disturbances lowered it, and r²SCAN+rVV10 relaxed it to zero stress. This record uses 2 of them.", "check_against_measurements": "This film and charge haven't been checked. In the method's main check, which it missed, singly charged ions' barriers in SiO₂ and As₂Se₃ were about a quarter too low. Six looser comparisons were from 56% too low to 31% too high, and four disputed or doubtful measurements were missed by factors of 2 to 9.", "known_errors": "Cells' barriers scatter by a median 21% of their mean. A missed chain leaves a barrier too high, and a missed site too low. Searched twice as hard from another seed, 11 barriers under 2.8 eV moved by a mean of 7% (37% at worst). Higher ones are usually too high: 11 moved by a mean of 12% (39% at worst), mostly downwards. The RPA, at r²SCAN's structures, differed from 113 full shells' barriers by a mean of 4%, and VASP's r²SCAN from 14 barriers by 1%. In cells four times as large, 9 barriers at charge +1 moved by a mean of 1.4%, and 3 other saddles weren't found again. Real films have rarer and deeper traps, and other defects, than a few small cells do.", "film_alone": {"atoms_in_a_cell": {"O": 63, "Sn": 21, "Zn": 21}, "density_g_per_cm3": 6.42, "r²SCAN_permittivity_at_Γ_as_a_median_of_three_cells": {"static": 15.03, "optical": 4.12}, "gap_at_Γ_eV": {"r²SCAN": 1.27, "r²SCAN+rVV10": 1.23, "PBEsol": 0.72, "HSE06": 2.41, "DD-PBE0": 3.04}}, "definitions": "A cell's barrier is the highest top on the lowest chain of hops found that takes the guest from its lowest site to a site at least 10 Å away, and counts from the lowest site. The search, in r²SCAN, pulled the guest from the low sites in many directions, ran elastic bands between some of them, converged the saddles that mattered, and relaxed to both sides of each. The other methods were run only at the first site and r²SCAN's one or two highest tops, so they can miss their own highest. It's that atom's own barrier, with no field and no other defect. The charge is the whole cell's, and the barrier has no correction for its images. The film's strain energy is that of its atoms as they stand, with the guest taken away, over the untouched film. Its lasting change compares the last site with the first, each emptied and relaxed. Two of the film's atoms count as bonded up to 0.33 Å over their covalent radii's sum, unless both are Si, Ge, B or P and they share two or more N, O or C neighbours. A bond is listed as broken or made only if their distance also changes by over 0.5 Å, and a metal's contacts with metals, Si or Ge aren't listed.", "methods_spread_percent_of_r²SCAN's": 2, "methods_agree_on_the_cells'_order": true, "rates": {"about": "log₁₀ of the rate a second of such a move, from each method's mean barrier, with an assumed prefactor of 10¹³ a second, no field, and the film and the charge unchanged. An error of 0.2 eV is 1.5 powers of ten at 400 °C.", "100 °C": {"r²SCAN": -25.6, "r²SCAN+rVV10": -25.6, "PBEsol": -24.8, "HSE06": -25.5, "DD-PBE0": -25.5, "r²SCAN's_slowest_and_fastest_cells": [-33.6, -17.6]}, "400 °C": {"r²SCAN": -8.4, "r²SCAN+rVV10": -8.4, "PBEsol": -8.0, "HSE06": -8.3, "DD-PBE0": -8.3, "r²SCAN's_slowest_and_fastest_cells": [-12.8, -4.0]}}, "by_cell": {"cell 2": {"search": "7 paths that a learned potential proposed, 300 pulls and 13 bands met 171 sites and 37 converged saddles, in 15,898 force calls, of which the last 5,111 gained little or nothing.", "barrier_eV": {"r²SCAN": 3.45, "r²SCAN+rVV10": 3.48, "PBEsol": 3.63, "HSE06": 3.33, "DD-PBE0": 3.35}, "r²SCAN": {"lowest_site": {"film's_bonds_changed": {"broken": {"Zn–O": 5, "Sn–O": 2}, "made": {"Zn–O": 8, "Sn–O": 1}}, "guest's_Bader_charge_e": 1.44, "cell's_moment_μB": 0, "lowest_empty_level": {"over_the_film's_valence_edge_eV": 2.29, "share_on_the_guest": 0.28}, "film's_strain_energy_eV": 3.43}, "highest_top": {"distance_from_the_lowest_site_Å": 3.4, "film's_bonds_changed_since_then": {"broken": {"Sn–O": 3, "Zn–O": 9}, "made": {"Sn–O": 4, "Zn–O": 7}}, "neighbours_Å": "O 2.10, O 2.31, O 2.58, O 2.60, Zn 2.79", "guest's_Bader_charge_e": 1.07, "cell's_moment_μB": 0, "film's_strain_energy_eV": 4.56}, "hops": [{"top_eV": 1.18, "next_site_eV": 1.03, "guest_moves_Å": 0.9, "film's_largest_move_Å": 2.4}, {"top_eV": 1.73, "neighbours_at_the_top_Å": "O 2.16, O 2.20, O 2.26, O 2.31, O 2.34, O 2.69", "next_site_eV": 1.53, "guest_moves_Å": 0.2, "film's_largest_move_Å": 1.7, "lesser_sites_passed": 3}, {"top_eV": 3.45, "neighbours_at_the_top_Å": "O 2.10, O 2.31, O 2.58, O 2.60, Zn 2.79", "next_site_eV": 1.61, "neighbours_there_Å": "O 2.13, O 2.21, O 2.29, O 2.31, O 2.45", "guest_moves_Å": 4.5, "film's_largest_move_Å": 1.4}, {"top_eV": 3.19, "top_is": "the highest point of a pull or a band, as no saddle converged", "neighbours_at_the_top_Å": "O 2.11, O 2.44, O 2.52, O 2.59, O 2.65, Zn 2.80, Zn 2.91", "next_site_eV": 1.45, "guest_moves_Å": 3.1, "film's_largest_move_Å": 2.8, "lesser_sites_passed": 1}, {"top_eV": 3.44, "next_site_eV": 2.95, "neighbours_there_Å": "O 2.25, O 2.43, O 2.54, O 2.54, Zn 2.57, Zn 2.59", "guest_moves_Å": 3.5, "film's_largest_move_Å": 2.3}], "film's_bonds_changed_at_the_end": {"broken": {"Sn–O": 2, "Zn–O": 7}, "made": {"Sn–O": 3, "Zn–O": 6}}, "lasting_change_in_the_film_eV": -0.71}}}, "doubts": ["Some of these results are doubtful; see the notes after them."], "notes_on_the_results": {"doubts": ["At the lowest site in cell 2, in r²SCAN, r²SCAN+rVV10, PBEsol, HSE06 and DD-PBE0, an electron lies in the film, away from the guest.", "At the lowest site in cell 2, the program questions the state or energy in HSE06 and DD-PBE0 (gap_may_close)."]}, "run_times": ["further relaxations at one charge, in r²SCAN at the searches' cutoff, in our DFT code, 2 runs (106 atoms): 77 to 99 s each on one H100.", "a stretch of the search for hops, in r²SCAN at the searches' cutoff, in our DFT code, 4 runs (106 atoms): 326 to 984 s each on one H100.", "searches for saddles and their ends with a learned potential, and not DFT, 4 runs (106 atoms): 187 to 489 s each on one shared H100.", "saddles from proposed paths, in r²SCAN at the searches' cutoff, in our DFT code, 2 runs (106 atoms): 187 to 232 s each on one H100.", "bands that could complete a lower chain, in r²SCAN at the searches' cutoff, in our DFT code, 2 runs (106 atoms): 72 to 83 s each on one H100.", "single points in r²SCAN, with the search for lower states, in our DFT code, 8 runs (105 to 106 atoms): 127 to 633 s each on 8 vCPUs (AMD EPYC 9755).", "single points in r²SCAN, then r²SCAN+rVV10, then PBEsol, with the search for lower states, in our DFT code, 6 runs (106 atoms): 91 to 242 s each on 8 vCPUs (AMD EPYC 9755).", "single points in HSE06, then DD-PBE0, with the search for lower states, in our DFT code, 6 runs (106 atoms): 16 to 39 s each on one H100.", "relaxations of the film with the guest taken out, in r²SCAN at the searches' cutoff, in our DFT code, 2 runs (105 atoms): 427 to 460 s each on 4 vCPUs (AMD EPYC 9755)."]}